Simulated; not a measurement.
{"series": "on α-cristobalite SiO₂(101) with 4.9 single silanols per nm²: SnMe(NMe₂)₃ binds at O–H and loses L as HL", "what_changes": "which ligand L reacts", "about": "These values are gathered from the members' own records, and the series may have further members that aren't given here. A pair of members is compared in the methods that have both. The methods disagree on it if two put it in opposite orders, each by more than any stated margin, and it's otherwise too close to tell if one is within that margin. Signs are counted likewise. A percentage is null where the mean size is within the margin. Agreement between methods doesn't show that they're right.", "quantities": [{"quantity": "the barrier from the lowest earlier minimum on the surface to the saddle, in eV", "methods_and_checks": ["Plane-wave PAW DFT on slabs in VASP 6.6.1, with no zero-point terms. A learned potential proposed the structures, r²SCAN+rVV10 converged them, and any other method is a single point on those. This sort of step missed our check against measurements. Against 4 measured apparent activation energies, of silanes with silica's OH and of water with Al–CH₃, with zero-point terms added, r²SCAN+rVV10 was off by 0.27 eV on average (31% of their mean size), and too low in 2. On the same structures the error was 0.26 eV (30%) in HSE06-D3(BJ), 0.28 eV (33%) in rev-vdW-DF2, 0.48 eV (56%) in RPBE. Of 5 differences over 0.3 eV between those cases, r²SCAN+rVV10 had the right sign in 3, and was off by 0.45 eV (55%) on average. One reference was measured in supercritical CO₂, and one is our slope through two measured rates. No barrier of a metal precursor, or on a nitride, was checked. As a rough test of energies, one molecule's ligand exchanges in r²SCAN+rVV10 released this share of a whole cycle's measured heat, which includes the film's condensation: 72% for Al₂O₃. These checks, and any counts of repeated searches, are from calculations in our DFT code, another code. On our DFT code's structures for 81 cases, VASP's barriers and energies differed from that code's by a mean 0.016 eV in r²SCAN+rVV10 (1.4% of their mean size), by 0.009 eV or less in HSE06-D3(BJ) and RPBE (under 1%), and by 0.031 eV in rev-vdW-DF2 (3%). In the 38 quickest of 64 cases that were repeated whole, r²SCAN+rVV10's values differed by a median 0.013 eV (1%). But three of those searches ended with another path or site, and had values up to fourfold, or 1.5 eV, apart. RPBE has no dispersion term, so can put a state that dispersion binds, as it does a large adsorbed molecule, far too high. The methods' agreement is therefore also counted without it. A value “on a cluster” is a hybrid's on the slab, corrected to the named method on a cluster that is cut from it, and so isn't independent of that hybrid's."], "members": [{"member": "Me", "note": "Its own record lists a doubt.", "r²SCAN+rVV10": 1.38, "HSE06-D3(BJ)": 1.6, "rev-vdW-DF2": 1.44, "RPBE": 1.76, "ωB97M-V on a cluster": 1.61}, {"member": "NMe₂", "note": "Its own record lists a doubt.", "r²SCAN+rVV10": 0.04, "HSE06-D3(BJ)": 0.17, "rev-vdW-DF2": 0.08, "RPBE": 0.27, "ωB97M-V on a cluster": 0.21}], "agreement": {"margin": 0.03, "all methods but RPBE and ωB97M-V on a cluster": {"on_each_member's_sign": {"agree": 2, "disagree": 0}, "on_each_pair's_order": {"agree": 1, "disagree": 0}}, "all methods": {"on_each_member's_sign": {"agree": 2, "disagree": 0}, "on_each_pair's_order": {"agree": 1, "disagree": 0}}, "HSE06-D3(BJ) against r²SCAN+rVV10": {"on_each_member's_sign": {"agree": 2, "disagree": 0}, "on_each_pair's_order": {"agree": 1, "disagree": 0}, "mean_difference": 0.175, "mean_absolute_difference_as_percent_of_the_mean_size": 24.6, "mean_absolute_difference_in_changes_between_members_as_percent_of_their_mean_size": 6.7}, "rev-vdW-DF2 against r²SCAN+rVV10": {"on_each_member's_sign": {"agree": 2, "disagree": 0}, "on_each_pair's_order": {"agree": 1, "disagree": 0}, "mean_difference": 0.05, "mean_absolute_difference_as_percent_of_the_mean_size": 7.0, "mean_absolute_difference_in_changes_between_members_as_percent_of_their_mean_size": 1.5}, "RPBE against r²SCAN+rVV10": {"on_each_member's_sign": {"agree": 2, "disagree": 0}, "on_each_pair's_order": {"agree": 1, "disagree": 0}, "mean_difference": 0.305, "mean_absolute_difference_as_percent_of_the_mean_size": 43.0, "mean_absolute_difference_in_changes_between_members_as_percent_of_their_mean_size": 11.2}, "ωB97M-V on a cluster against r²SCAN+rVV10": {"on_each_member's_sign": {"agree": 2, "disagree": 0}, "on_each_pair's_order": {"agree": 1, "disagree": 0}, "mean_difference": 0.2, "mean_absolute_difference_as_percent_of_the_mean_size": 28.2, "mean_absolute_difference_in_changes_between_members_as_percent_of_their_mean_size": 4.5}}}, {"quantity": "the largest rise on the whole way from the reactants to the products, any desorption included, in eV", "methods_and_checks": ["Plane-wave PAW DFT on slabs in VASP 6.6.1, with no zero-point terms. A learned potential proposed the structures, r²SCAN+rVV10 converged them, and any other method is a single point on those. This sort of step missed our check against measurements. Against 4 measured apparent activation energies, of silanes with silica's OH and of water with Al–CH₃, with zero-point terms added, r²SCAN+rVV10 was off by 0.27 eV on average (31% of their mean size), and too low in 2. On the same structures the error was 0.26 eV (30%) in HSE06-D3(BJ), 0.28 eV (33%) in rev-vdW-DF2, 0.48 eV (56%) in RPBE. Of 5 differences over 0.3 eV between those cases, r²SCAN+rVV10 had the right sign in 3, and was off by 0.45 eV (55%) on average. One reference was measured in supercritical CO₂, and one is our slope through two measured rates. No barrier of a metal precursor, or on a nitride, was checked. As a rough test of energies, one molecule's ligand exchanges in r²SCAN+rVV10 released this share of a whole cycle's measured heat, which includes the film's condensation: 72% for Al₂O₃. These checks, and any counts of repeated searches, are from calculations in our DFT code, another code. On our DFT code's structures for 81 cases, VASP's barriers and energies differed from that code's by a mean 0.016 eV in r²SCAN+rVV10 (1.4% of their mean size), by 0.009 eV or less in HSE06-D3(BJ) and RPBE (under 1%), and by 0.031 eV in rev-vdW-DF2 (3%). In the 38 quickest of 64 cases that were repeated whole, r²SCAN+rVV10's values differed by a median 0.013 eV (1%). But three of those searches ended with another path or site, and had values up to fourfold, or 1.5 eV, apart. RPBE has no dispersion term, so can put a state that dispersion binds, as it does a large adsorbed molecule, far too high. The methods' agreement is therefore also counted without it. A value “on a cluster” is a hybrid's on the slab, corrected to the named method on a cluster that is cut from it, and so isn't independent of that hybrid's."], "members": [{"member": "Me", "note": "Its own record lists a doubt.", "r²SCAN+rVV10": 1.38, "HSE06-D3(BJ)": 1.6, "rev-vdW-DF2": 1.44, "RPBE": 1.76, "ωB97M-V on a cluster": 1.61}, {"member": "NMe₂", "note": "Its own record lists a doubt.", "r²SCAN+rVV10": 0.63, "HSE06-D3(BJ)": 0.43, "rev-vdW-DF2": 0.52, "RPBE": 0.27, "ωB97M-V on a cluster": 0.49}], "agreement": {"margin": 0.03, "all methods but RPBE and ωB97M-V on a cluster": {"on_each_member's_sign": {"agree": 2, "disagree": 0}, "on_each_pair's_order": {"agree": 1, "disagree": 0}}, "all methods": {"on_each_member's_sign": {"agree": 2, "disagree": 0}, "on_each_pair's_order": {"agree": 1, "disagree": 0}}, "HSE06-D3(BJ) against r²SCAN+rVV10": {"on_each_member's_sign": {"agree": 2, "disagree": 0}, "on_each_pair's_order": {"agree": 1, "disagree": 0}, "mean_difference": 0.01, "mean_absolute_difference_as_percent_of_the_mean_size": 20.9, "mean_absolute_difference_in_changes_between_members_as_percent_of_their_mean_size": 56.0}, "rev-vdW-DF2 against r²SCAN+rVV10": {"on_each_member's_sign": {"agree": 2, "disagree": 0}, "on_each_pair's_order": {"agree": 1, "disagree": 0}, "mean_difference": -0.025, "mean_absolute_difference_as_percent_of_the_mean_size": 8.5, "mean_absolute_difference_in_changes_between_members_as_percent_of_their_mean_size": 22.7}, "RPBE against r²SCAN+rVV10": {"on_each_member's_sign": {"agree": 2, "disagree": 0}, "on_each_pair's_order": {"agree": 1, "disagree": 0}, "mean_difference": 0.01, "mean_absolute_difference_as_percent_of_the_mean_size": 36.8, "mean_absolute_difference_in_changes_between_members_as_percent_of_their_mean_size": 98.7}, "ωB97M-V on a cluster against r²SCAN+rVV10": {"on_each_member's_sign": {"agree": 2, "disagree": 0}, "on_each_pair's_order": {"agree": 1, "disagree": 0}, "mean_difference": 0.045, "mean_absolute_difference_as_percent_of_the_mean_size": 18.4, "mean_absolute_difference_in_changes_between_members_as_percent_of_their_mean_size": 49.3}}}, {"quantity": "the saddle's energy from the gas, in eV", "methods_and_checks": ["Plane-wave PAW DFT on slabs in VASP 6.6.1, with no zero-point terms. A learned potential proposed the structures, r²SCAN+rVV10 converged them, and any other method is a single point on those. This sort of step missed our check against measurements. Against 4 measured apparent activation energies, of silanes with silica's OH and of water with Al–CH₃, with zero-point terms added, r²SCAN+rVV10 was off by 0.27 eV on average (31% of their mean size), and too low in 2. On the same structures the error was 0.26 eV (30%) in HSE06-D3(BJ), 0.28 eV (33%) in rev-vdW-DF2, 0.48 eV (56%) in RPBE. Of 5 differences over 0.3 eV between those cases, r²SCAN+rVV10 had the right sign in 3, and was off by 0.45 eV (55%) on average. One reference was measured in supercritical CO₂, and one is our slope through two measured rates. No barrier of a metal precursor, or on a nitride, was checked. As a rough test of energies, one molecule's ligand exchanges in r²SCAN+rVV10 released this share of a whole cycle's measured heat, which includes the film's condensation: 72% for Al₂O₃. These checks, and any counts of repeated searches, are from calculations in our DFT code, another code. On our DFT code's structures for 81 cases, VASP's barriers and energies differed from that code's by a mean 0.016 eV in r²SCAN+rVV10 (1.4% of their mean size), by 0.009 eV or less in HSE06-D3(BJ) and RPBE (under 1%), and by 0.031 eV in rev-vdW-DF2 (3%). In the 38 quickest of 64 cases that were repeated whole, r²SCAN+rVV10's values differed by a median 0.013 eV (1%). But three of those searches ended with another path or site, and had values up to fourfold, or 1.5 eV, apart. RPBE has no dispersion term, so can put a state that dispersion binds, as it does a large adsorbed molecule, far too high. The methods' agreement is therefore also counted without it. A value “on a cluster” is a hybrid's on the slab, corrected to the named method on a cluster that is cut from it, and so isn't independent of that hybrid's."], "members": [{"member": "Me", "note": "Its own record lists a doubt.", "r²SCAN+rVV10": 0.03, "HSE06-D3(BJ)": 0.18, "rev-vdW-DF2": 0.1, "RPBE": 1.5, "ωB97M-V on a cluster": 0.27}, {"member": "NMe₂", "note": "Its own record lists a doubt.", "r²SCAN+rVV10": -1.31, "HSE06-D3(BJ)": -1.25, "rev-vdW-DF2": -1.25, "RPBE": 0.04, "ωB97M-V on a cluster": -1.22}], "agreement": {"margin": 0.03, "all methods but RPBE and ωB97M-V on a cluster": {"on_each_member's_sign": {"agree": 1, "disagree": 0, "too_close_to_tell": 1}, "on_each_pair's_order": {"agree": 1, "disagree": 0}}, "all methods": {"on_each_member's_sign": {"agree": 0, "disagree": 1, "too_close_to_tell": 1}, "on_each_pair's_order": {"agree": 1, "disagree": 0}}, "HSE06-D3(BJ) against r²SCAN+rVV10": {"on_each_member's_sign": {"agree": 1, "disagree": 0, "too_close_to_tell": 1}, "on_each_pair's_order": {"agree": 1, "disagree": 0}, "mean_difference": 0.105, "mean_absolute_difference_as_percent_of_the_mean_size": 15.7, "mean_absolute_difference_in_changes_between_members_as_percent_of_their_mean_size": 6.7}, "rev-vdW-DF2 against r²SCAN+rVV10": {"on_each_member's_sign": {"agree": 1, "disagree": 0, "too_close_to_tell": 1}, "on_each_pair's_order": {"agree": 1, "disagree": 0}, "mean_difference": 0.065, "mean_absolute_difference_as_percent_of_the_mean_size": 9.7, "mean_absolute_difference_in_changes_between_members_as_percent_of_their_mean_size": 0.7}, "RPBE against r²SCAN+rVV10": {"on_each_member's_sign": {"agree": 0, "disagree": 1, "too_close_to_tell": 1}, "on_each_pair's_order": {"agree": 1, "disagree": 0}, "mean_difference": 1.41, "mean_absolute_difference_as_percent_of_the_mean_size": 210.4, "mean_absolute_difference_in_changes_between_members_as_percent_of_their_mean_size": 9.0}, "ωB97M-V on a cluster against r²SCAN+rVV10": {"on_each_member's_sign": {"agree": 1, "disagree": 0, "too_close_to_tell": 1}, "on_each_pair's_order": {"agree": 1, "disagree": 0}, "mean_difference": 0.165, "mean_absolute_difference_as_percent_of_the_mean_size": 24.6, "mean_absolute_difference_in_changes_between_members_as_percent_of_their_mean_size": 11.2}}}, {"quantity": "the adsorption energy, in eV", "methods_and_checks": ["Plane-wave PAW DFT on slabs in VASP 6.6.1, with no zero-point terms. A learned potential proposed the structures, r²SCAN+rVV10 converged them, and any other method is a single point on those. This sort of step missed our check against measurements. Against 4 measured apparent activation energies, of silanes with silica's OH and of water with Al–CH₃, with zero-point terms added, r²SCAN+rVV10 was off by 0.27 eV on average (31% of their mean size), and too low in 2. On the same structures the error was 0.26 eV (30%) in HSE06-D3(BJ), 0.28 eV (33%) in rev-vdW-DF2, 0.48 eV (56%) in RPBE. Of 5 differences over 0.3 eV between those cases, r²SCAN+rVV10 had the right sign in 3, and was off by 0.45 eV (55%) on average. One reference was measured in supercritical CO₂, and one is our slope through two measured rates. No barrier of a metal precursor, or on a nitride, was checked. As a rough test of energies, one molecule's ligand exchanges in r²SCAN+rVV10 released this share of a whole cycle's measured heat, which includes the film's condensation: 72% for Al₂O₃. These checks, and any counts of repeated searches, are from calculations in our DFT code, another code. On our DFT code's structures for 81 cases, VASP's barriers and energies differed from that code's by a mean 0.016 eV in r²SCAN+rVV10 (1.4% of their mean size), by 0.009 eV or less in HSE06-D3(BJ) and RPBE (under 1%), and by 0.031 eV in rev-vdW-DF2 (3%). In the 38 quickest of 64 cases that were repeated whole, r²SCAN+rVV10's values differed by a median 0.013 eV (1%). But three of those searches ended with another path or site, and had values up to fourfold, or 1.5 eV, apart. RPBE has no dispersion term, so can put a state that dispersion binds, as it does a large adsorbed molecule, far too high. The methods' agreement is therefore also counted without it. A value “on a cluster” is a hybrid's on the slab, corrected to the named method on a cluster that is cut from it, and so isn't independent of that hybrid's."], "members": [{"member": "Me", "note": "Its own record lists a doubt.", "r²SCAN+rVV10": -1.35, "HSE06-D3(BJ)": -1.41, "rev-vdW-DF2": -1.33, "RPBE": -0.25, "ωB97M-V on a cluster": -1.34}, {"member": "NMe₂", "note": "Its own record lists a doubt.", "r²SCAN+rVV10": -1.35, "HSE06-D3(BJ)": -1.42, "rev-vdW-DF2": -1.33, "RPBE": -0.23, "ωB97M-V on a cluster": -1.42}], "agreement": {"margin": 0.03, "all methods but RPBE and ωB97M-V on a cluster": {"on_each_member's_sign": {"agree": 2, "disagree": 0}, "on_each_pair's_order": {"agree": 0, "disagree": 0, "too_close_to_tell": 1}}, "all methods": {"on_each_member's_sign": {"agree": 2, "disagree": 0}, "on_each_pair's_order": {"agree": 0, "disagree": 0, "too_close_to_tell": 1}}, "HSE06-D3(BJ) against r²SCAN+rVV10": {"on_each_member's_sign": {"agree": 2, "disagree": 0}, "on_each_pair's_order": {"agree": 0, "disagree": 0, "too_close_to_tell": 1}, "mean_difference": -0.065, "mean_absolute_difference_as_percent_of_the_mean_size": 4.8, "mean_absolute_difference_in_changes_between_members_as_percent_of_their_mean_size": null}, "rev-vdW-DF2 against r²SCAN+rVV10": {"on_each_member's_sign": {"agree": 2, "disagree": 0}, "on_each_pair's_order": {"agree": 0, "disagree": 0, "too_close_to_tell": 1}, "mean_difference": 0.02, "mean_absolute_difference_as_percent_of_the_mean_size": 1.5, "mean_absolute_difference_in_changes_between_members_as_percent_of_their_mean_size": null}, "RPBE against r²SCAN+rVV10": {"on_each_member's_sign": {"agree": 2, "disagree": 0}, "on_each_pair's_order": {"agree": 0, "disagree": 0, "too_close_to_tell": 1}, "mean_difference": 1.11, "mean_absolute_difference_as_percent_of_the_mean_size": 82.2, "mean_absolute_difference_in_changes_between_members_as_percent_of_their_mean_size": null}, "ωB97M-V on a cluster against r²SCAN+rVV10": {"on_each_member's_sign": {"agree": 2, "disagree": 0}, "on_each_pair's_order": {"agree": 0, "disagree": 0, "too_close_to_tell": 1}, "mean_difference": -0.03, "mean_absolute_difference_as_percent_of_the_mean_size": 3.0, "mean_absolute_difference_in_changes_between_members_as_percent_of_their_mean_size": null}}}, {"quantity": "the reaction energy, in eV", "methods_and_checks": ["Plane-wave PAW DFT on slabs in VASP 6.6.1, with no zero-point terms. A learned potential proposed the structures, r²SCAN+rVV10 converged them, and any other method is a single point on those. This sort of step missed our check against measurements. Against 4 measured apparent activation energies, of silanes with silica's OH and of water with Al–CH₃, with zero-point terms added, r²SCAN+rVV10 was off by 0.27 eV on average (31% of their mean size), and too low in 2. On the same structures the error was 0.26 eV (30%) in HSE06-D3(BJ), 0.28 eV (33%) in rev-vdW-DF2, 0.48 eV (56%) in RPBE. Of 5 differences over 0.3 eV between those cases, r²SCAN+rVV10 had the right sign in 3, and was off by 0.45 eV (55%) on average. One reference was measured in supercritical CO₂, and one is our slope through two measured rates. No barrier of a metal precursor, or on a nitride, was checked. As a rough test of energies, one molecule's ligand exchanges in r²SCAN+rVV10 released this share of a whole cycle's measured heat, which includes the film's condensation: 72% for Al₂O₃. These checks, and any counts of repeated searches, are from calculations in our DFT code, another code. On our DFT code's structures for 81 cases, VASP's barriers and energies differed from that code's by a mean 0.016 eV in r²SCAN+rVV10 (1.4% of their mean size), by 0.009 eV or less in HSE06-D3(BJ) and RPBE (under 1%), and by 0.031 eV in rev-vdW-DF2 (3%). In the 38 quickest of 64 cases that were repeated whole, r²SCAN+rVV10's values differed by a median 0.013 eV (1%). But three of those searches ended with another path or site, and had values up to fourfold, or 1.5 eV, apart. RPBE has no dispersion term, so can put a state that dispersion binds, as it does a large adsorbed molecule, far too high. The methods' agreement is therefore also counted without it. A value “on a cluster” is a hybrid's on the slab, corrected to the named method on a cluster that is cut from it, and so isn't independent of that hybrid's."], "members": [{"member": "Me", "note": "Its own record lists a doubt.", "r²SCAN+rVV10": -1.7, "HSE06-D3(BJ)": -1.68, "rev-vdW-DF2": -1.59, "RPBE": -0.75, "ωB97M-V on a cluster": -1.71}, {"member": "NMe₂", "note": "Its own record lists a doubt. In RPBE another of its products lies lower.", "r²SCAN+rVV10": -1.48, "HSE06-D3(BJ)": -1.52, "rev-vdW-DF2": -1.39, "RPBE": -0.68}], "agreement": {"margin": 0.03, "all methods but RPBE and ωB97M-V on a cluster": {"on_each_member's_sign": {"agree": 2, "disagree": 0}, "on_each_pair's_order": {"agree": 1, "disagree": 0}}, "all methods": {"on_each_member's_sign": {"agree": 2, "disagree": 0}, "on_each_pair's_order": {"agree": 1, "disagree": 0}}, "HSE06-D3(BJ) against r²SCAN+rVV10": {"on_each_member's_sign": {"agree": 2, "disagree": 0}, "on_each_pair's_order": {"agree": 1, "disagree": 0}, "mean_difference": -0.01, "mean_absolute_difference_as_percent_of_the_mean_size": 1.9, "mean_absolute_difference_in_changes_between_members_as_percent_of_their_mean_size": 27.3}, "rev-vdW-DF2 against r²SCAN+rVV10": {"on_each_member's_sign": {"agree": 2, "disagree": 0}, "on_each_pair's_order": {"agree": 1, "disagree": 0}, "mean_difference": 0.1, "mean_absolute_difference_as_percent_of_the_mean_size": 6.3, "mean_absolute_difference_in_changes_between_members_as_percent_of_their_mean_size": 9.1}, "RPBE against r²SCAN+rVV10": {"on_each_member's_sign": {"agree": 2, "disagree": 0}, "on_each_pair's_order": {"agree": 1, "disagree": 0}, "mean_difference": 0.875, "mean_absolute_difference_as_percent_of_the_mean_size": 55.0, "mean_absolute_difference_in_changes_between_members_as_percent_of_their_mean_size": 68.2}}}]}